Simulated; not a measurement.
{"formula": "Ca3Ga2N4", "space_group": "C2/m", "property": "electronic permittivity and Born charges", "method": {"name": "HSE06 perturbation theory, with the ions held, on the structure from r²SCAN", "program": "dft", "known_error": "In our tests of HSE06 on 19 crystals without moments, the electronic permittivity was typically 2% from the measured one, and at worst 35% too low."}, "notes": ["The indices and the reflectance, at normal incidence, hold well below the gap and above the vibrations, and the polarisability is by Clausius and Mossotti's relation. A single permittivity is a mean over directions, and the single index and the reflectance follow from the mean electronic permittivity. The principal indices are listed lowest first, and the birefringence is their spread.", "Tensors have x along a and y in the plane of a and b, and a Born tensor is that of the atom at its site's listed position, with a row for each direction of the field. An element's sites are numbered in the structure's order.", "The structure's stability wasn't tested in HSE06.", "The remaining notes are on the crystal's structure and ground state.", "The gap in r²SCAN is typically 20 to 30% too narrow, by our tests."], "caution": "Some of these results are doubtful; see the notes after them.", "values": {"electronic_permittivity": 5.2, "refractive_index": 2.28, "principal_refractive_indices": [2.151, 2.288, 2.393], "birefringence": 0.242, "reflectance_below_the_gap": 0.152, "electronic_polarisability_Å3_per_formula_unit": 18.1, "electronic_permittivity_tensor": [[4.89, 0, 0.47], [0, 5.24, 0], [0.47, 0, 5.46]], "born_charges_e": [{"site": "Ca1", "mean": 2.21, "tensor": [[1.78, 0, -0.24], [0, 2.09, 0], [-0.3, 0, 2.76]]}, {"site": "Ca2", "mean": 2.4, "tensor": [[2.84, 0, -0.04], [0, 2.29, 0], [0.03, 0, 2.08]]}, {"site": "Ga", "mean": 2.3, "tensor": [[1.58, 0, 0.58], [0, 2.72, 0], [0.59, 0, 2.6]]}, {"site": "N1", "mean": -2.89, "tensor": [[-2.28, 0, 0.14], [0, -3.35, 0], [-0.02, 0, -3.04]]}, {"site": "N2", "mean": -2.92, "tensor": [[-3.03, 0, -0.56], [0, -2.7, 0], [-0.45, 0, -3.02]]}]}, "structure": {"cell": {"a": 11.468, "b": 3.413, "c": 8.665, "beta": 130.07}, "sites": [["Ca", "2a", 0, 0, 0], ["Ca", "4i", 0.1781, 0, 0.7915], ["Ga", "4i", 0.3649, 0, 0.6429], ["N", "4i", 0.2401, 0, 0.3488], ["N", "4i", 0.4246, 0, 0.1304]], "relaxed_in": "r²SCAN", "starting_structure": "a calculated one from the Alexandria database"}, "ground_state": {"method": "r²SCAN", "program": "dft", "energy_above_hull_meV_per_atom": 15, "magnetic_order": "none"}, "notes_on_the_results": {"notes": ["Where the gap without exact exchange is narrow or closed, as it is here, HSE06's electronic permittivity can be far off.", "The remaining notes are on the crystal's structure and ground state.", "The crystal lies 15 meV per atom above another structure of this formula, a measured one (COD 4323350) in space group C2/c."]}, "run_times": {"this_property": ["HSE06 single point (9 atoms, 81 k-points): 13 s on 16 vCPUs (AMD EPYC).", "HSE06 DFPT permittivity and Born charges with their ground state (9 atoms, 81 k-points, further k-points of its own for the field's response): 94 s on 16 vCPUs (AMD EPYC).", "Together these used 29 vCPU-minutes."]}}